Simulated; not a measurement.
{"series": "H beside an impurity on one Ga site of β-Ga₂O₃ (at Ga49) in a stack of amorphous Al₂O₃ on β-Ga₂O₃(-201), by the impurity", "what_changes": "the impurity", "about": "These values are gathered from the members' own records, and the series may have further members that aren't given here. A pair of members is compared in the methods that have both. The methods disagree on it if two put it in opposite orders, each by more than any stated margin, and it's otherwise too close to tell if one is within that margin. Signs are counted likewise. A percentage is null where the mean size is within the margin. Agreement between methods doesn't show that they're right.", "quantities": [{"quantity": "the binding energy against the free atoms or radicals, in eV, with the Fermi level at mid-gap in β-Ga₂O₃", "methods_and_checks": ["Plane-wave PAW DFT, with waves that fade out about a cutoff of 510 eV and end at 561, the one k-point (¼, ¼, ¼) and 0.01 eV of Gaussian smearing. The meta-GGA r²SCAN and the screened hybrid HSE06 each relaxed all the atoms, at a fixed lattice. The learned potential PET-MAD proposed the forms. Each defect is in its lowest held charge, and a group such as OH is whole unless a note says otherwise. A layer's band edges are calculated apart, in the same functional on a k-mesh, and lined up by the potential at its inner atoms. They are the bulk material's, and lack a thin layer's confinement, though a monolayer's are those of the lone sheet. A crystal's have r²SCAN's shift from spin–orbit coupling, which nothing else has, and a glass's lie in the tails of its bands. Against 10 measured activation energies of H₂'s reaction with dangling bonds and of the H's loss, with zero-point terms, HSE06 was 0.35 eV off on average (16% of their size). That missed our marks, but beat predicting no change between like cases. The others' mean misses were: HISS 0.36 eV (17%), r²SCAN 0.39 eV (18%). At the Si and Ge of a channel, its barriers counted from H₂ in the gas were on average 0.33 eV too low (21%), and its energies to free an H atom 0.48 eV too high (18%). Some of the measured barriers count from H₂ dissolved in the oxide, which could move that first error by 0.1 eV (6%) either way. Those are all in Si, SiGe, SiC or SiO₂, and no other material's, passivant's or step's energy was checked. r²SCAN's anharmonic X–H stretches were on average 2.6% from 12 measured ones, some of them on free surfaces. That failed our check, as it did no better between like cases than predicting no change. Against 10 measured levels of dangling bonds at Si and SiC under SiO₂, HSE06 was 0.58 eV off on average (28% of the gap). That failed our check, as it did no better between like cases than predicting no change. On Si its +1/0 levels were on average 0.31 eV too low (28%), and its 0/−1 levels 0.13 eV too high (12%). On SiC those of a C adatom over a second-layer C, which may not be the measured centre, were 2.01 eV too high (62%). Against 46 measured levels of main-group defects in bulk crystals, placed in the middle of such stacks' channels, HSE06 gave a value for 43, and was 0.13 eV off on average (7% of the gap). That missed our marks, but beat predicting no change between like cases. Against 24 measured levels of transition metals placed likewise, HSE06 was 0.18 eV off on average (13% of the gap). That passed our check. Against 9 measured levels in insulators, which are less surely assigned, HSE06 gave a value for 7, and was 0.54 eV off on average (8% of the insulator's calculated gap), mostly too low. That missed our marks, but beat predicting no change between like cases. Against 36 measured valence offsets at insulators, HSE06 was 0.73 eV off on average (36% of their size), mostly too low. That missed our marks, but beat predicting no change between like cases. HSE06's isotropic hyperfine couplings were a median of 22% from 9 measured ones. That missed our marks, but beat predicting no change between like cases. For amorphous Al₂O₃ on β-Ga₂O₃(-201), the HSE06 barrier for holes from β-Ga₂O₃ into amorphous Al₂O₃, as a mean over its interfaces, is 0.77 eV (14% of the latter layer's calculated gap) under the median of 3 laboratories' measurements, which span 0.8 eV. On amorphous Al₂O₃ on β-Ga₂O₃(-201): The Al₂O₃ has partly ordered, following the crystal, with its O in five planes, so it is no true glass, though its band edges are taken as the glass's."], "members": [{"member": "Al", "note": "At mid-gap HSE06 has the charge 0 when bare, and +1 with the passivant.", "HSE06": 3.26, "HISS": 3.33, "r²SCAN": 2.99}, {"member": "Ge", "note": "At mid-gap HSE06 has the charge +1 when bare, and +2 with the passivant.", "HSE06": 3.11, "HISS": 3.23, "r²SCAN": 2.84}, {"member": "Hf", "note": "At mid-gap HSE06 has the charge +1 when bare, and +2 with the passivant.", "HSE06": 3.16, "HISS": 3.28, "r²SCAN": 2.88}, {"member": "Mg", "note": "At mid-gap HSE06 has the charge −1 when bare, and 0 with the passivant.", "HSE06": 3.86, "HISS": 4.0, "r²SCAN": 3.58}, {"member": "Si", "note": "At mid-gap HSE06 has the charge +1 when bare, and +2 with the passivant.", "HSE06": 3.25, "HISS": 3.38, "r²SCAN": 2.96}, {"member": "Sn", "note": "At mid-gap HSE06 has the charge +1 when bare, and +2 with the passivant.", "HSE06": 2.92, "HISS": 2.99, "r²SCAN": 2.65}, {"member": "Ti", "note": "At mid-gap HSE06 has the charge +1 when bare, and +2 with the passivant.", "HSE06": 3.15, "HISS": 3.28, "r²SCAN": 2.88}, {"member": "W", "note": "At mid-gap HSE06 has the charge +3 when bare, and +4 with the passivant. In HSE06's charge +4, +3, +2 and +1 the passivant isn't bonded to W271, as it is in the rest. A level between the two sorts moves the passivant, which may have a barrier. Bare: In charge +2 the atoms ended in different forms in HSE06 and r²SCAN, so part of their difference is one of structure. With the passivant: In charge +1 the atoms ended in different forms in HSE06 and r²SCAN, so part of their difference is one of structure.", "HSE06": 2.96, "HISS": 3.22, "r²SCAN": 2.73}], "agreement": {"margin": 0.05, "all methods": {"on_each_member's_sign": {"agree": 8, "disagree": 0}, "on_each_pair's_order": {"agree": 20, "disagree": 0, "too_close_to_tell": 8}}, "HISS against HSE06": {"on_each_member's_sign": {"agree": 8, "disagree": 0}, "on_each_pair's_order": {"agree": 20, "disagree": 0, "too_close_to_tell": 8}, "mean_difference": 0.13, "mean_absolute_difference_as_percent_of_the_mean_size": 4.1, "mean_absolute_difference_in_changes_between_members_as_percent_of_their_mean_size": 20.2}, "r²SCAN against HSE06": {"on_each_member's_sign": {"agree": 8, "disagree": 0}, "on_each_pair's_order": {"agree": 23, "disagree": 0, "too_close_to_tell": 5}, "mean_difference": -0.27, "mean_absolute_difference_as_percent_of_the_mean_size": 8.4, "mean_absolute_difference_in_changes_between_members_as_percent_of_their_mean_size": 5.9}}}, {"quantity": "the energy that passivation takes up, in eV, with atoms exchanged with their elements and the Fermi level at mid-gap in β-Ga₂O₃", "methods_and_checks": ["Plane-wave PAW DFT, with waves that fade out about a cutoff of 510 eV and end at 561, the one k-point (¼, ¼, ¼) and 0.01 eV of Gaussian smearing. The meta-GGA r²SCAN and the screened hybrid HSE06 each relaxed all the atoms, at a fixed lattice. The learned potential PET-MAD proposed the forms. Each defect is in its lowest held charge, and a group such as OH is whole unless a note says otherwise. A layer's band edges are calculated apart, in the same functional on a k-mesh, and lined up by the potential at its inner atoms. They are the bulk material's, and lack a thin layer's confinement, though a monolayer's are those of the lone sheet. A crystal's have r²SCAN's shift from spin–orbit coupling, which nothing else has, and a glass's lie in the tails of its bands. Against 10 measured activation energies of H₂'s reaction with dangling bonds and of the H's loss, with zero-point terms, HSE06 was 0.35 eV off on average (16% of their size). That missed our marks, but beat predicting no change between like cases. The others' mean misses were: HISS 0.36 eV (17%), r²SCAN 0.39 eV (18%). At the Si and Ge of a channel, its barriers counted from H₂ in the gas were on average 0.33 eV too low (21%), and its energies to free an H atom 0.48 eV too high (18%). Some of the measured barriers count from H₂ dissolved in the oxide, which could move that first error by 0.1 eV (6%) either way. Those are all in Si, SiGe, SiC or SiO₂, and no other material's, passivant's or step's energy was checked. r²SCAN's anharmonic X–H stretches were on average 2.6% from 12 measured ones, some of them on free surfaces. That failed our check, as it did no better between like cases than predicting no change. Against 10 measured levels of dangling bonds at Si and SiC under SiO₂, HSE06 was 0.58 eV off on average (28% of the gap). That failed our check, as it did no better between like cases than predicting no change. On Si its +1/0 levels were on average 0.31 eV too low (28%), and its 0/−1 levels 0.13 eV too high (12%). On SiC those of a C adatom over a second-layer C, which may not be the measured centre, were 2.01 eV too high (62%). Against 46 measured levels of main-group defects in bulk crystals, placed in the middle of such stacks' channels, HSE06 gave a value for 43, and was 0.13 eV off on average (7% of the gap). That missed our marks, but beat predicting no change between like cases. Against 24 measured levels of transition metals placed likewise, HSE06 was 0.18 eV off on average (13% of the gap). That passed our check. Against 9 measured levels in insulators, which are less surely assigned, HSE06 gave a value for 7, and was 0.54 eV off on average (8% of the insulator's calculated gap), mostly too low. That missed our marks, but beat predicting no change between like cases. Against 36 measured valence offsets at insulators, HSE06 was 0.73 eV off on average (36% of their size), mostly too low. That missed our marks, but beat predicting no change between like cases. HSE06's isotropic hyperfine couplings were a median of 22% from 9 measured ones. That missed our marks, but beat predicting no change between like cases. For amorphous Al₂O₃ on β-Ga₂O₃(-201), the HSE06 barrier for holes from β-Ga₂O₃ into amorphous Al₂O₃, as a mean over its interfaces, is 0.77 eV (14% of the latter layer's calculated gap) under the median of 3 laboratories' measurements, which span 0.8 eV. On amorphous Al₂O₃ on β-Ga₂O₃(-201): The Al₂O₃ has partly ordered, following the crystal, with its O in five planes, so it is no true glass, though its band edges are taken as the glass's."], "members": [{"member": "Al", "note": "At mid-gap HSE06 has the charge 0 when bare, and +1 with the passivant.", "HSE06": -0.99, "HISS": -1.07, "r²SCAN": -0.65}, {"member": "Ge", "note": "At mid-gap HSE06 has the charge +1 when bare, and +2 with the passivant.", "r²SCAN": -0.5}, {"member": "Hf", "note": "At mid-gap HSE06 has the charge +1 when bare, and +2 with the passivant."}, {"member": "Mg", "note": "At mid-gap HSE06 has the charge −1 when bare, and 0 with the passivant.", "HSE06": -1.6, "HISS": -1.74, "r²SCAN": -1.25}, {"member": "Si", "note": "At mid-gap HSE06 has the charge +1 when bare, and +2 with the passivant.", "HSE06": -0.99, "HISS": -1.12, "r²SCAN": -0.62}, {"member": "Sn", "note": "At mid-gap HSE06 has the charge +1 when bare, and +2 with the passivant.", "HSE06": -0.66, "HISS": -0.73, "r²SCAN": -0.32}, {"member": "Ti", "note": "At mid-gap HSE06 has the charge +1 when bare, and +2 with the passivant."}, {"member": "W", "note": "At mid-gap HSE06 has the charge +3 when bare, and +4 with the passivant. In HSE06's charge +4, +3, +2 and +1 the passivant isn't bonded to W271, as it is in the rest. A level between the two sorts moves the passivant, which may have a barrier. Bare: In charge +2 the atoms ended in different forms in HSE06 and r²SCAN, so part of their difference is one of structure. With the passivant: In charge +1 the atoms ended in different forms in HSE06 and r²SCAN, so part of their difference is one of structure.", "HSE06": -0.7, "HISS": -0.96, "r²SCAN": -0.39}]}, {"quantity": "the level +2/+1 with the passivant, in eV over the valence edge of β-Ga₂O₃", "methods_and_checks": ["Plane-wave PAW DFT, with waves that fade out about a cutoff of 510 eV and end at 561, the one k-point (¼, ¼, ¼) and 0.01 eV of Gaussian smearing. The meta-GGA r²SCAN and the screened hybrid HSE06 each relaxed all the atoms, at a fixed lattice. The learned potential PET-MAD proposed the forms. Each defect is in its lowest held charge, and a group such as OH is whole unless a note says otherwise. A layer's band edges are calculated apart, in the same functional on a k-mesh, and lined up by the potential at its inner atoms. They are the bulk material's, and lack a thin layer's confinement, though a monolayer's are those of the lone sheet. A crystal's have r²SCAN's shift from spin–orbit coupling, which nothing else has, and a glass's lie in the tails of its bands. Against 10 measured activation energies of H₂'s reaction with dangling bonds and of the H's loss, with zero-point terms, HSE06 was 0.35 eV off on average (16% of their size). That missed our marks, but beat predicting no change between like cases. The others' mean misses were: HISS 0.36 eV (17%), r²SCAN 0.39 eV (18%). At the Si and Ge of a channel, its barriers counted from H₂ in the gas were on average 0.33 eV too low (21%), and its energies to free an H atom 0.48 eV too high (18%). Some of the measured barriers count from H₂ dissolved in the oxide, which could move that first error by 0.1 eV (6%) either way. Those are all in Si, SiGe, SiC or SiO₂, and no other material's, passivant's or step's energy was checked. r²SCAN's anharmonic X–H stretches were on average 2.6% from 12 measured ones, some of them on free surfaces. That failed our check, as it did no better between like cases than predicting no change. Against 10 measured levels of dangling bonds at Si and SiC under SiO₂, HSE06 was 0.58 eV off on average (28% of the gap). That failed our check, as it did no better between like cases than predicting no change. On Si its +1/0 levels were on average 0.31 eV too low (28%), and its 0/−1 levels 0.13 eV too high (12%). On SiC those of a C adatom over a second-layer C, which may not be the measured centre, were 2.01 eV too high (62%). Against 46 measured levels of main-group defects in bulk crystals, placed in the middle of such stacks' channels, HSE06 gave a value for 43, and was 0.13 eV off on average (7% of the gap). That missed our marks, but beat predicting no change between like cases. Against 24 measured levels of transition metals placed likewise, HSE06 was 0.18 eV off on average (13% of the gap). That passed our check. Against 9 measured levels in insulators, which are less surely assigned, HSE06 gave a value for 7, and was 0.54 eV off on average (8% of the insulator's calculated gap), mostly too low. That missed our marks, but beat predicting no change between like cases. Against 36 measured valence offsets at insulators, HSE06 was 0.73 eV off on average (36% of their size), mostly too low. That missed our marks, but beat predicting no change between like cases. HSE06's isotropic hyperfine couplings were a median of 22% from 9 measured ones. That missed our marks, but beat predicting no change between like cases. For amorphous Al₂O₃ on β-Ga₂O₃(-201), the HSE06 barrier for holes from β-Ga₂O₃ into amorphous Al₂O₃, as a mean over its interfaces, is 0.77 eV (14% of the latter layer's calculated gap) under the median of 3 laboratories' measurements, which span 0.8 eV. On amorphous Al₂O₃ on β-Ga₂O₃(-201): The Al₂O₃ has partly ordered, following the crystal, with its O in five planes, so it is no true glass, though its band edges are taken as the glass's."], "members": [{"member": "Ge", "note": "In HSE06 these two charges are never the lowest together.", "HSE06": 4.7, "HISS": 5.47, "TASK": 4.29, "r²SCAN": 3.75}, {"member": "Ti", "HSE06": 3.36, "HISS": 3.57, "TASK": 3.15, "r²SCAN": 2.85}, {"member": "W", "note": "In HSE06 these two charges are never the lowest together. In HSE06's charge +4, +3, +2 and +1 the passivant isn't bonded to W271, as it is in the rest. A level between the two sorts moves the passivant, which may have a barrier. Bare: In charge +2 the atoms ended in different forms in HSE06 and r²SCAN, so part of their difference is one of structure. With the passivant: In charge +1 the atoms ended in different forms in HSE06 and r²SCAN, so part of their difference is one of structure.", "HSE06": 4.17, "HISS": 4.79, "TASK": 3.48, "r²SCAN": 3.24}], "agreement": {"margin": 0.05, "HISS against HSE06": {"on_each_member's_sign": {"agree": 3, "disagree": 0}, "on_each_pair's_order": {"agree": 3, "disagree": 0}, "mean_difference": 0.533, "mean_absolute_difference_as_percent_of_the_mean_size": 13.1, "mean_absolute_difference_in_changes_between_members_as_percent_of_their_mean_size": 41.8}, "TASK against HSE06": {"on_each_member's_sign": {"agree": 3, "disagree": 0}, "on_each_pair's_order": {"agree": 3, "disagree": 0}, "mean_difference": -0.437, "mean_absolute_difference_as_percent_of_the_mean_size": 10.7, "mean_absolute_difference_in_changes_between_members_as_percent_of_their_mean_size": 35.8}, "r²SCAN against HSE06": {"on_each_member's_sign": {"agree": 3, "disagree": 0}, "on_each_pair's_order": {"agree": 3, "disagree": 0}, "mean_difference": -0.797, "mean_absolute_difference_as_percent_of_the_mean_size": 19.5, "mean_absolute_difference_in_changes_between_members_as_percent_of_their_mean_size": 32.8}}}, {"quantity": "the level +2/0 with the passivant, in eV over the valence edge of β-Ga₂O₃", "methods_and_checks": ["Plane-wave PAW DFT, with waves that fade out about a cutoff of 510 eV and end at 561, the one k-point (¼, ¼, ¼) and 0.01 eV of Gaussian smearing. The meta-GGA r²SCAN and the screened hybrid HSE06 each relaxed all the atoms, at a fixed lattice. The learned potential PET-MAD proposed the forms. Each defect is in its lowest held charge, and a group such as OH is whole unless a note says otherwise. A layer's band edges are calculated apart, in the same functional on a k-mesh, and lined up by the potential at its inner atoms. They are the bulk material's, and lack a thin layer's confinement, though a monolayer's are those of the lone sheet. A crystal's have r²SCAN's shift from spin–orbit coupling, which nothing else has, and a glass's lie in the tails of its bands. Against 10 measured activation energies of H₂'s reaction with dangling bonds and of the H's loss, with zero-point terms, HSE06 was 0.35 eV off on average (16% of their size). That missed our marks, but beat predicting no change between like cases. The others' mean misses were: HISS 0.36 eV (17%), r²SCAN 0.39 eV (18%). At the Si and Ge of a channel, its barriers counted from H₂ in the gas were on average 0.33 eV too low (21%), and its energies to free an H atom 0.48 eV too high (18%). Some of the measured barriers count from H₂ dissolved in the oxide, which could move that first error by 0.1 eV (6%) either way. Those are all in Si, SiGe, SiC or SiO₂, and no other material's, passivant's or step's energy was checked. r²SCAN's anharmonic X–H stretches were on average 2.6% from 12 measured ones, some of them on free surfaces. That failed our check, as it did no better between like cases than predicting no change. Against 10 measured levels of dangling bonds at Si and SiC under SiO₂, HSE06 was 0.58 eV off on average (28% of the gap). That failed our check, as it did no better between like cases than predicting no change. On Si its +1/0 levels were on average 0.31 eV too low (28%), and its 0/−1 levels 0.13 eV too high (12%). On SiC those of a C adatom over a second-layer C, which may not be the measured centre, were 2.01 eV too high (62%). Against 46 measured levels of main-group defects in bulk crystals, placed in the middle of such stacks' channels, HSE06 gave a value for 43, and was 0.13 eV off on average (7% of the gap). That missed our marks, but beat predicting no change between like cases. Against 24 measured levels of transition metals placed likewise, HSE06 was 0.18 eV off on average (13% of the gap). That passed our check. Against 9 measured levels in insulators, which are less surely assigned, HSE06 gave a value for 7, and was 0.54 eV off on average (8% of the insulator's calculated gap), mostly too low. That missed our marks, but beat predicting no change between like cases. Against 36 measured valence offsets at insulators, HSE06 was 0.73 eV off on average (36% of their size), mostly too low. That missed our marks, but beat predicting no change between like cases. HSE06's isotropic hyperfine couplings were a median of 22% from 9 measured ones. That missed our marks, but beat predicting no change between like cases. For amorphous Al₂O₃ on β-Ga₂O₃(-201), the HSE06 barrier for holes from β-Ga₂O₃ into amorphous Al₂O₃, as a mean over its interfaces, is 0.77 eV (14% of the latter layer's calculated gap) under the median of 3 laboratories' measurements, which span 0.8 eV. On amorphous Al₂O₃ on β-Ga₂O₃(-201): The Al₂O₃ has partly ordered, following the crystal, with its O in five planes, so it is no true glass, though its band edges are taken as the glass's."], "members": [{"member": "Ge", "HSE06": 4.17, "HISS": 4.89, "TASK": 3.82, "r²SCAN": 3.29}, {"member": "W", "note": "In HSE06's charge +4, +3, +2 and +1 the passivant isn't bonded to W271, as it is in the rest. A level between the two sorts moves the passivant, which may have a barrier. Bare: In charge +2 the atoms ended in different forms in HSE06 and r²SCAN, so part of their difference is one of structure. With the passivant: In charge +1 the atoms ended in different forms in HSE06 and r²SCAN, so part of their difference is one of structure.", "HSE06": 4.07, "HISS": 4.9, "TASK": 3.17, "r²SCAN": 3.05}], "agreement": {"margin": 0.05, "HISS against HSE06": {"on_each_member's_sign": {"agree": 2, "disagree": 0}, "on_each_pair's_order": {"agree": 0, "disagree": 0, "too_close_to_tell": 1}, "mean_difference": 0.775, "mean_absolute_difference_as_percent_of_the_mean_size": 18.8, "mean_absolute_difference_in_changes_between_members_as_percent_of_their_mean_size": 110.0}, "TASK against HSE06": {"on_each_member's_sign": {"agree": 2, "disagree": 0}, "on_each_pair's_order": {"agree": 1, "disagree": 0}, "mean_difference": -0.625, "mean_absolute_difference_as_percent_of_the_mean_size": 15.2, "mean_absolute_difference_in_changes_between_members_as_percent_of_their_mean_size": 550.0}, "r²SCAN against HSE06": {"on_each_member's_sign": {"agree": 2, "disagree": 0}, "on_each_pair's_order": {"agree": 1, "disagree": 0}, "mean_difference": -0.95, "mean_absolute_difference_as_percent_of_the_mean_size": 23.1, "mean_absolute_difference_in_changes_between_members_as_percent_of_their_mean_size": 140.0}}}, {"quantity": "the level +1/0 with the passivant, in eV over the valence edge of β-Ga₂O₃", "methods_and_checks": ["Plane-wave PAW DFT, with waves that fade out about a cutoff of 510 eV and end at 561, the one k-point (¼, ¼, ¼) and 0.01 eV of Gaussian smearing. The meta-GGA r²SCAN and the screened hybrid HSE06 each relaxed all the atoms, at a fixed lattice. The learned potential PET-MAD proposed the forms. Each defect is in its lowest held charge, and a group such as OH is whole unless a note says otherwise. A layer's band edges are calculated apart, in the same functional on a k-mesh, and lined up by the potential at its inner atoms. They are the bulk material's, and lack a thin layer's confinement, though a monolayer's are those of the lone sheet. A crystal's have r²SCAN's shift from spin–orbit coupling, which nothing else has, and a glass's lie in the tails of its bands. Against 10 measured activation energies of H₂'s reaction with dangling bonds and of the H's loss, with zero-point terms, HSE06 was 0.35 eV off on average (16% of their size). That missed our marks, but beat predicting no change between like cases. The others' mean misses were: HISS 0.36 eV (17%), r²SCAN 0.39 eV (18%). At the Si and Ge of a channel, its barriers counted from H₂ in the gas were on average 0.33 eV too low (21%), and its energies to free an H atom 0.48 eV too high (18%). Some of the measured barriers count from H₂ dissolved in the oxide, which could move that first error by 0.1 eV (6%) either way. Those are all in Si, SiGe, SiC or SiO₂, and no other material's, passivant's or step's energy was checked. r²SCAN's anharmonic X–H stretches were on average 2.6% from 12 measured ones, some of them on free surfaces. That failed our check, as it did no better between like cases than predicting no change. Against 10 measured levels of dangling bonds at Si and SiC under SiO₂, HSE06 was 0.58 eV off on average (28% of the gap). That failed our check, as it did no better between like cases than predicting no change. On Si its +1/0 levels were on average 0.31 eV too low (28%), and its 0/−1 levels 0.13 eV too high (12%). On SiC those of a C adatom over a second-layer C, which may not be the measured centre, were 2.01 eV too high (62%). Against 46 measured levels of main-group defects in bulk crystals, placed in the middle of such stacks' channels, HSE06 gave a value for 43, and was 0.13 eV off on average (7% of the gap). That missed our marks, but beat predicting no change between like cases. Against 24 measured levels of transition metals placed likewise, HSE06 was 0.18 eV off on average (13% of the gap). That passed our check. Against 9 measured levels in insulators, which are less surely assigned, HSE06 gave a value for 7, and was 0.54 eV off on average (8% of the insulator's calculated gap), mostly too low. That missed our marks, but beat predicting no change between like cases. Against 36 measured valence offsets at insulators, HSE06 was 0.73 eV off on average (36% of their size), mostly too low. That missed our marks, but beat predicting no change between like cases. HSE06's isotropic hyperfine couplings were a median of 22% from 9 measured ones. That missed our marks, but beat predicting no change between like cases. For amorphous Al₂O₃ on β-Ga₂O₃(-201), the HSE06 barrier for holes from β-Ga₂O₃ into amorphous Al₂O₃, as a mean over its interfaces, is 0.77 eV (14% of the latter layer's calculated gap) under the median of 3 laboratories' measurements, which span 0.8 eV. On amorphous Al₂O₃ on β-Ga₂O₃(-201): The Al₂O₃ has partly ordered, following the crystal, with its O in five planes, so it is no true glass, though its band edges are taken as the glass's."], "members": [{"member": "Ge", "note": "In HSE06 these two charges are never the lowest together.", "HSE06": 3.64, "HISS": 4.31, "TASK": 3.36, "r²SCAN": 2.83}, {"member": "Ti", "note": "In HSE06 these two charges are never the lowest together.", "HSE06": 4.82, "HISS": 6.05, "TASK": 3.83, "r²SCAN": 3.48}, {"member": "W", "note": "In HSE06 these two charges are never the lowest together. In HSE06's charge +4, +3, +2 and +1 the passivant isn't bonded to W271, as it is in the rest. A level between the two sorts moves the passivant, which may have a barrier. Bare: In charge +2 the atoms ended in different forms in HSE06 and r²SCAN, so part of their difference is one of structure. With the passivant: In charge +1 the atoms ended in different forms in HSE06 and r²SCAN, so part of their difference is one of structure.", "HSE06": 3.97, "HISS": 5.01, "TASK": 2.86, "r²SCAN": 2.87}], "agreement": {"margin": 0.05, "HISS against HSE06": {"on_each_member's_sign": {"agree": 3, "disagree": 0}, "on_each_pair's_order": {"agree": 3, "disagree": 0}, "mean_difference": 0.98, "mean_absolute_difference_as_percent_of_the_mean_size": 23.7, "mean_absolute_difference_in_changes_between_members_as_percent_of_their_mean_size": 47.5}, "TASK against HSE06": {"on_each_member's_sign": {"agree": 3, "disagree": 0}, "on_each_pair's_order": {"agree": 2, "disagree": 1}, "mean_difference": -0.793, "mean_absolute_difference_as_percent_of_the_mean_size": 19.1, "mean_absolute_difference_in_changes_between_members_as_percent_of_their_mean_size": 70.3}, "r²SCAN against HSE06": {"on_each_member's_sign": {"agree": 3, "disagree": 0}, "on_each_pair's_order": {"agree": 2, "disagree": 0, "too_close_to_tell": 1}, "mean_difference": -1.08, "mean_absolute_difference_as_percent_of_the_mean_size": 26.1, "mean_absolute_difference_in_changes_between_members_as_percent_of_their_mean_size": 44.9}}}]}